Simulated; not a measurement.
{"formula": "Sc10In3Sb3", "space_group": "P-62m", "property": "magnetic ordering temperature, exchange couplings and magnons", "method": {"name": "r²SCAN linear response, with a classical Monte Carlo", "program": "The DFT code and UppASD 6.0.2"}, "notes": ["The spins are turned slightly, with all the electrons free to relax, and the energy is mapped on E = −Σ J e·e over pairs of unit vectors, so a positive J favours parallel spins.", "The Curie–Weiss temperature is much rougher than an ordering temperature, and can have the wrong sign where couplings compete.", "A coupling's neighbours are the number of such pairs that an atom of its first site has, on average.", "An element's sites are numbered as they come in the structure.", "The values leave out spin–orbit coupling."], "caution": "Some of these results are doubtful; see the notes after them.", "values": {"curie_temperature_K": 22, "mean_field_temperature_K": 44, "curie_weiss_temperature_K": 44, "model_keeps_the_order": true, "magnon_bandwidth_meV": null, "mean_spins_with_what_they_induce_μB": {"Sc2": 0.42}, "chief_couplings": [{"pair": "Sc2–Sc2", "distance_Å": 3.45, "neighbours": 2, "J_meV": 3.04}, {"pair": "Sc2–Sc2", "distance_Å": 5.7, "neighbours": 4, "J_meV": 1.51}, {"pair": "Sc2–Sc2", "distance_Å": 6.09, "neighbours": 2, "J_meV": 0.54}, {"pair": "Sc2–Sc2", "distance_Å": 7.0, "neighbours": 4, "J_meV": 0.16}, {"pair": "Sc2–Sc2", "distance_Å": 8.34, "neighbours": 8, "J_meV": -0.05}, {"pair": "Sc2–Sc2", "distance_Å": 8.42, "neighbours": 2, "J_meV": -0.84}, {"pair": "Sc2–Sc2", "distance_Å": 8.42, "neighbours": 4, "J_meV": 0.13}, {"pair": "Sc2–Sc2", "distance_Å": 11.53, "neighbours": 4, "J_meV": -0.18}]}, "structure": {"cell": {"a": 8.416, "c": 6.088}, "sites": [["Sc", "3f", 0.2366, 0, 0], ["Sc", "3g", 0.7635, 0, 0.5], ["Sc", "4h", "1/3", "2/3", 0.2467], ["In", "3f", 0.6063, 0, 0], ["Sb", "3g", 0.3942, 0, 0.5]], "relaxed_in": "r²SCAN", "starting_structure": "a calculated one, made by putting other elements into a structure from the Materials Project or the Crystallography Open Database and relaxing it with the learned potential PET-OMat"}, "ground_state": {"method": "r²SCAN", "program": "dft", "energy_above_hull_meV_per_atom": 0, "magnetic_order": "ferromagnetic", "kind_of_order_is_decided_in_this_method": false}, "notes_on_the_results": {"notes": ["No d or f shell in it has a moment of over 0.25 μB, so the model takes the atoms with the largest moments for its spins. Such moments needn't act as rigid spins, so its temperatures may be far off.", "In this calculation it is a metal. The moment on Sc3 (0.10 μB) counts as induced, and not as a spin. Induced moments are by Hirshfeld's partitioning.", "All of one atom's couplings add up to: Sc2 +11.3 meV. The model fades them out between 12 and 24 Å, and each sum is of the faded ones, though the chief couplings are given whole.", "Cooled in UppASD, the model ends in a spiral or canted state, 0.01 meV per spin below this order. That gain is only 0.2% of the cooled state's energy. In that state the Sc2–Sc2 pairs at 5.70 Å that are parallel in this order have a mean cosine of +0.97, and the Sc2–Sc2 pairs at 8.42 Å that are parallel in this order have a mean cosine of +0.93. That is so near to this order that it counts as the same. But the DFT code, with all the couplings that its k-mesh gives and none faded out, warned that the order is unstable. So it is doubtful that the order holds, though the model keeps it.", "In one direction its order has next to no stiffness, since its layers or chains are hardly coupled or since couplings cancel, and a lone layer or chain of such spins never quite orders. So the Monte Carlo's figure is only an estimate: the temperature at which the order spreads across the finite sample that was simulated, or across one of its layers. Whether and where the real crystal orders would depend on its anisotropy and on quantum fluctuations, which are left out.", "Since this order isn't stable in the model, it has no magnons.", "The response is on a k-mesh of 288 points, with a smearing of 0.1 eV.", "Moments this small change their size as they turn, which the model leaves out, so the temperatures may be wrong by a factor of two or more.", "A metal's distant couplings converge slowly. In our test on 142 metals of up to 16 atoms, by the force theorem, a k-mesh 1.5 times as fine, with the couplings faded out by 36 Å, changed the mean-field temperature by a median 1%. It changed those stiffnesses and magnon speeds that we would give as values by a median 3%, and one in ten by over 14%, and it reversed the order's stability against small turns in 9 of the metals.", "The remaining notes are on the crystal's structure and ground state.", "The magnetic order is undecided, since a rougher run with opposed spins, which are slight within the atomic spheres, ended near or below parallel spins and wasn't followed up. DFT often gives a metal weak moments that the real one lacks, so this one's may not be real."]}, "run_times": {"this_property": ["r²SCAN single point (16 atoms, 80 k-points, spin-polarised, light settings): 32 s on 4 vCPUs (AMD EPYC).", "r²SCAN single point with exchange couplings (16 atoms, 288 k-points, spin-polarised): 13 min on 60 vCPUs (Intel Xeon).", "UppASD, classical Heisenberg Monte Carlo temperature scan with the model's ground state (3 spins and 693 couplings per cell, supercells of some thousands of spins): 16 min on 2 vCPUs (AMD EPYC).", "Together these used 14 vCPU-hours."]}}